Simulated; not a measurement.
{"formula": "AgInGeTe4", "space_group": "I-4", "property": "point defect", "of": {"defect": "Cr on In's site"}, "method": {"name": "DD-RSH-CAM supercell at one k-point, with the atoms held where r²SCAN+rVV10 left them after a search in PBEsol, and corrected for its size", "program": "VASP 6.6.1, with our DFT code for the band gap and the permittivities, and pydefect 0.10.1 for the correction", "known_error": "Only four levels of V to Ni in semiconductors were checked, which were 0.5 eV from measured ones on average and up to 1.2."}, "notes": ["Charges from +3 to −3 were calculated, in a supercell of 56 atoms whose images lie 12.3 Å apart. There, at one mean-value k-point, away from Γ, VASP relaxed 39 defect structures with PBEsol, and then, with r²SCAN+rVV10, the best at each charge that the defect held. A relaxation stops, often at its first step in the second functional, once it is predicted to gain under 4 meV more in the first or 8 meV in the second, and that gain is counted. One that runs out of steps may have up to 50 meV left. The size correction (after Kumagai and Oba) uses a static permittivity of 13.3 to 14.3 by axis.", "Where Cr has a partly filled d or f shell, its levels are less sure, since its structures and spins come from semilocal functionals, and a hybrid too can misplace such a shell.", "Only the nearest neighbours are listed, so longer bonds may be left out.", "The remaining notes are on the crystal's structure and ground state.", "r²SCAN+rVV10 puts Cu's and Ag's filled d levels too high, so such a compound's gap is typically 0.6 to 1.1 eV too narrow, and can close.", "With spin–orbit coupling a gap in r²SCAN+rVV10 is usually too narrow, so it needn't be nearer the real one than the gap without."], "caution": "Some of these results are doubtful; see the notes after them.", "values": {"host_band_gap_eV": 1.4, "stable_charges": [0, -1], "transition_levels": [{"charges": "0/-1", "above_valence_band_eV": null, "below_conduction_band_eV": null}]}, "structure": {"cell": {"a": 6.145, "c": 11.901}, "sites": [["Ag", "2a", 0, 0, 0], ["In", "2c", 0, 0.5, 0.25], ["Ge", "2b", 0, 0, 0.5], ["Te", "8g", 0.2054, 0.2677, 0.6329]], "relaxed_in": "r²SCAN+rVV10", "starting_structure": "a guess, made by putting other elements into another crystal's structure, and relaxing or resizing it with learned potentials"}, "ground_state": {"method": "r²SCAN+rVV10", "program": "our DFT code", "energy_above_hull_meV_per_atom": 0, "magnetic_order": "none"}, "notes_on_the_results": {"notes": ["VASP then ran DD-RSH-CAM on six of the defect's structures and on the perfect cell, with the atoms held. Those are the states that were stable in r²SCAN or might become so, with any other spin that lay lowest in PBEsol but that neither of the two could hold, and the hybrid hasn't tested any other charge. The valence-band top is the perfect cell's highest level, moved by r²SCAN's step from its k-point to the true top, and the gap of 1.4 eV is DD-RSH-CAM's by our DFT code. These values leave out spin–orbit coupling, which narrows the ground state's gap by 0.24 eV. DD-RSH-CAM's share of exact exchange falls from 100% at short range to 9% at long range, which is the inverse of the crystal's electronic permittivity, and is half way between at 0.4 Å.", "A carrier is widely spread in the hybrid. In so small a cell its exchange with itself and the size correction then make its level too deep, so that isn't settled. In our tests such acceptors came out 0.15 to 0.35 eV deeper than measured.", "As the Fermi level rises through the gap, the defect's charge goes from 0 to −1. (0/−1) isn't settled, and came out 0.19 eV above the valence-band top and 1.21 eV below the conduction-band bottom. No positive state was found to be stable in the gap (though the crossing (+1/0) lies only 0.18 eV inside the valence band).", "Counting from the valence-band top, the study from r²SCAN+rVV10's energies, in HSE06's gap of 1.3 eV, has (+1/0) at 0.18 eV; (0/−1) at 0.70 eV; (−1/−2) at 1.27 eV. That puts (+1/0) 1.17 eV, (0/−1) 0.65 eV and (−1/−2) 0.08 eV below HSE06's conduction-band bottom.", "At a charge of 0, with three unpaired electrons and 78% of the atoms' spin on one Cr, it has 4 Te at 2.64 to 2.67 Å, where In had 4 Te at 2.82 Å. At a charge of −1, with four unpaired electrons and 93% of the atoms' spin on one Cr, it has 4 Te at 2.68 to 2.73 Å, where In had 4 Te at 2.82 Å.", "In DD-RSH-CAM some of the charge is in a band at a charge of +3, so that state is left out.", "At a charge of +1, DD-RSH-CAM leaves a force of 0.8 eV/Å, net of any in the perfect cell, on an atom of a localised state that misses being stable by 0.18 eV, so that state might gain up to some tenths of an eV by relaxing. At a charge of 0 a carrier has a wide orbital, which in so small a cell gains up to 0.14 eV too much by exchange with itself, so it may be bound that much less."]}, "run_times": {"this_property": ["Our DFT code, r²SCAN DFPT permittivity and Born charges with their ground state (7 atoms, 5×5×5 k-mesh, 7×7×7 k-mesh for the density and further k-points of its own for the field's response): 69 s on 16 vCPUs (AMD EPYC).", "Our DFT code, RPA@r²SCAN dielectric matrix at one q-point with its ground state (7 atoms, 4 k-points, 937 empty bands, 150 eV screening cutoff): 18 s on 16 vCPUs (AMD EPYC).", "Our DFT code, DD-RSH-CAM single point, 2 runs (7 atoms, 75 k-points): 49 to 57 s each on 16 vCPUs (AMD EPYC).", "Our DFT code, DD-RSH-CAM's screened stand-in single point with band energies (7 atoms, 75 k-points, bands at 2 k-points): 84 s on 16 vCPUs (AMD EPYC).", "Our DFT code, r²SCAN single point, 2 runs (7 atoms): 10 s (4×4×4 k-mesh) and 28 s (200 k-points) on 4 vCPUs (AMD EPYC).", "Our DFT code, r²SCAN single point with band energies, 2 runs (7 atoms, 5×5×5 k-mesh): 14 s (bands at 6 k-points) and 27 s (bands at 87 k-points) on 4 vCPUs (AMD EPYC).", "Our DFT code, HSE06 single point with band energies (7 atoms, 75 k-points, bands at 2 k-points): 72 s on 16 vCPUs (AMD EPYC).", "Our DFT code, HSE06 single point (7 atoms, 75 k-points): 80 s on 16 vCPUs (AMD EPYC).", "Our DFT code, r²SCAN single point with band energies (7 atoms, 75 k-points, bands at 4 k-points): 8 s on 4 vCPUs (AMD EPYC).", "Our DFT code, r²SCAN DFPT Γ-point phonons, permittivity and Born charges with their ground state (7 atoms, 5×5×5 k-mesh, 7×7×7 k-mesh for the density and further k-points of its own for the field's response): 2.8 min on 16 vCPUs (AMD EPYC).", "pydefect, finite-size charge corrections, 46 runs: 2 to 4 s each on 4 vCPUs, summing to 1.8 min.", "Its runs, timed or not, include those on the perfect crystal, and the semilocal search for the defect's structures."]}}